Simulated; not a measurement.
{"series": "infrared bands: dissociative adsorption, as the crystal changes (reaction: SiH₃CH₃(g) → SiH₂CH₃* + H*; face: (001)-2×1; cover of the other sites: none; site: the two atoms of one dimer)", "what_changes": "the crystal", "about": "These values are gathered from the members' own records, and the series may have further members that aren't given here. A pair of members is compared in the methods that have both. The methods disagree on it if two put it in opposite orders, each by more than any stated margin, and it's otherwise too close to tell if one is within that margin. Signs are counted likewise. A percentage is null where the mean size is within the margin. Agreement between methods doesn't show that they're right.", "quantities": [{"quantity": "the harmonic wavenumber of the mean C–H stretch of CH₃ on M, after the step, in cm⁻¹", "methods_and_checks": ["Plane-wave PAW DFT on slabs in VASP 6.6.1, with each method's force constants at its own minimum, for the atoms around the named group alone. In the quantity's name, M stands for an added group's central atom, A for one of the face's own atoms other than C, N, O or a chalcogen, and Hal for a halogen. A mean is over r²SCAN+rVV10's modes of that motion, by our code's assignment, whatever their phase or intensity, so neither it nor a highest mode need be where a member's band peaks. The other methods' modes are matched to those. Anharmonicity, which these values lack, lowers a stretch of H by about 4%, or more if it's hydrogen-bonded. Against 31 measured bands of groups on semiconductors, r²SCAN+rVV10's wavenumbers (with anharmonicity for stretches of H, and otherwise harmonic) are a median 0.6% off, or 12 cm⁻¹, with 12 too high. 30 are within 6%, and the worst is 7% off. Of 23 differences of 20 cm⁻¹ or more between like bands, 23 have the right sign, and their median error is 30%. That passed our marks, which were a median of 2.5%, nine in ten within 6%, four signs in five, and differences to 50%."], "members": [{"member": "Ge, at the two atoms of one dimer (bare Ge and bare Ge)", "note": "Here it's the mean C–H stretch of CH₃ on Si.", "r²SCAN+rVV10": 3067.0, "rev-vdW-DF2": 2983.0, "PBEsol": 3010.0}, {"member": "Si, at the two atoms of one dimer (bare Si and bare Si)", "note": "Here it's the mean C–H stretch of CH₃ on Si.", "r²SCAN+rVV10": 3077.0, "rev-vdW-DF2": 2991.0, "PBEsol": 3014.0}, {"member": "Si₀.₂₅Ge₀.₇₅, at the two atoms of one dimer (bare Si and bare Si)", "note": "Here it's the mean C–H stretch of CH₃ on Si.", "r²SCAN+rVV10": 3072.0, "rev-vdW-DF2": 2986.0, "PBEsol": 3012.0}, {"member": "Si₀.₅Ge₀.₅, at the two atoms of one dimer (bare Si and bare Si)", "note": "Here it's the mean C–H stretch of CH₃ on Si.", "r²SCAN+rVV10": 3076.0, "rev-vdW-DF2": 2989.0, "PBEsol": 3014.0}], "agreement": {"margin": 10.0, "all methods": {"on_each_member's_sign": {"agree": 4, "disagree": 0}, "on_each_pair's_order": {"agree": 0, "disagree": 0, "too_close_to_tell": 6}}, "rev-vdW-DF2 against r²SCAN+rVV10": {"on_each_member's_sign": {"agree": 4, "disagree": 0}, "on_each_pair's_order": {"agree": 0, "disagree": 0, "too_close_to_tell": 6}, "mean_difference": -85.8, "mean_absolute_difference_as_percent_of_the_mean_size": 2.8, "mean_absolute_difference_in_changes_between_members_as_percent_of_their_mean_size": null}, "PBEsol against r²SCAN+rVV10": {"on_each_member's_sign": {"agree": 4, "disagree": 0}, "on_each_pair's_order": {"agree": 0, "disagree": 0, "too_close_to_tell": 6}, "mean_difference": -60.5, "mean_absolute_difference_as_percent_of_the_mean_size": 2.0, "mean_absolute_difference_in_changes_between_members_as_percent_of_their_mean_size": null}}}, {"quantity": "the harmonic wavenumber of the mean M–H stretch of MH₂, after the step, in cm⁻¹", "methods_and_checks": ["Plane-wave PAW DFT on slabs in VASP 6.6.1, with each method's force constants at its own minimum, for the atoms around the named group alone. In the quantity's name, M stands for an added group's central atom, A for one of the face's own atoms other than C, N, O or a chalcogen, and Hal for a halogen. A mean is over r²SCAN+rVV10's modes of that motion, by our code's assignment, whatever their phase or intensity, so neither it nor a highest mode need be where a member's band peaks. The other methods' modes are matched to those. Anharmonicity, which these values lack, lowers a stretch of H by about 4%, or more if it's hydrogen-bonded. Against 31 measured bands of groups on semiconductors, r²SCAN+rVV10's wavenumbers (with anharmonicity for stretches of H, and otherwise harmonic) are a median 0.6% off, or 12 cm⁻¹, with 12 too high. 30 are within 6%, and the worst is 7% off. Of 23 differences of 20 cm⁻¹ or more between like bands, 23 have the right sign, and their median error is 30%. That passed our marks, which were a median of 2.5%, nine in ten within 6%, four signs in five, and differences to 50%."], "members": [{"member": "Ge, at the two atoms of one dimer (bare Ge and bare Ge)", "note": "Here it's the mean Si–H stretch of SiH₂ on C and Ge.", "r²SCAN+rVV10": 2189.0, "rev-vdW-DF2": 2115.0, "PBEsol": 2126.0}, {"member": "Si, at the two atoms of one dimer (bare Si and bare Si)", "note": "Here it's the mean Si–H stretch of SiH₂ on C and Si.", "r²SCAN+rVV10": 2179.0, "rev-vdW-DF2": 2109.0, "PBEsol": 2119.0}, {"member": "Si₀.₂₅Ge₀.₇₅, at the two atoms of one dimer (bare Si and bare Si)", "note": "Here it's the mean Si–H stretch of SiH₂ on C and Si.", "r²SCAN+rVV10": 2180.0, "rev-vdW-DF2": 2108.0, "PBEsol": 2120.0}, {"member": "Si₀.₅Ge₀.₅, at the two atoms of one dimer (bare Si and bare Si)", "note": "Here it's the mean Si–H stretch of SiH₂ on C and Si.", "r²SCAN+rVV10": 2184.0, "rev-vdW-DF2": 2112.0, "PBEsol": 2123.0}], "agreement": {"margin": 10.0, "all methods": {"on_each_member's_sign": {"agree": 4, "disagree": 0}, "on_each_pair's_order": {"agree": 0, "disagree": 0, "too_close_to_tell": 6}}, "rev-vdW-DF2 against r²SCAN+rVV10": {"on_each_member's_sign": {"agree": 4, "disagree": 0}, "on_each_pair's_order": {"agree": 0, "disagree": 0, "too_close_to_tell": 6}, "mean_difference": -72.0, "mean_absolute_difference_as_percent_of_the_mean_size": 3.3, "mean_absolute_difference_in_changes_between_members_as_percent_of_their_mean_size": null}, "PBEsol against r²SCAN+rVV10": {"on_each_member's_sign": {"agree": 4, "disagree": 0}, "on_each_pair's_order": {"agree": 0, "disagree": 0, "too_close_to_tell": 6}, "mean_difference": -61.0, "mean_absolute_difference_as_percent_of_the_mean_size": 2.8, "mean_absolute_difference_in_changes_between_members_as_percent_of_their_mean_size": null}}}, {"quantity": "the harmonic wavenumber of the mean A–H stretch of AH, after the step, in cm⁻¹", "methods_and_checks": ["Plane-wave PAW DFT on slabs in VASP 6.6.1, with each method's force constants at its own minimum, for the atoms around the named group alone. In the quantity's name, M stands for an added group's central atom, A for one of the face's own atoms other than C, N, O or a chalcogen, and Hal for a halogen. A mean is over r²SCAN+rVV10's modes of that motion, by our code's assignment, whatever their phase or intensity, so neither it nor a highest mode need be where a member's band peaks. The other methods' modes are matched to those. Anharmonicity, which these values lack, lowers a stretch of H by about 4%, or more if it's hydrogen-bonded. Against 31 measured bands of groups on semiconductors, r²SCAN+rVV10's wavenumbers (with anharmonicity for stretches of H, and otherwise harmonic) are a median 0.6% off, or 12 cm⁻¹, with 12 too high. 30 are within 6%, and the worst is 7% off. Of 23 differences of 20 cm⁻¹ or more between like bands, 23 have the right sign, and their median error is 30%. That passed our marks, which were a median of 2.5%, nine in ten within 6%, four signs in five, and differences to 50%."], "members": [{"member": "Ge, at the two atoms of one dimer (bare Ge and bare Ge)", "note": "Here it's the mean Ge–H stretch of GeH on three Ge.", "r²SCAN+rVV10": 2040.0, "rev-vdW-DF2": 1937.0, "PBEsol": 1974.0}, {"member": "Si, at the two atoms of one dimer (bare Si and bare Si)", "note": "Here it's the mean Si–H stretch of SiH on three Si.", "r²SCAN+rVV10": 2153.0, "rev-vdW-DF2": 2072.0, "PBEsol": 2083.0}, {"member": "Si₀.₂₅Ge₀.₇₅, at the two atoms of one dimer (bare Si and bare Si)", "note": "Here it's the mean Si–H stretch of SiH on two Ge and Si.", "r²SCAN+rVV10": 2149.0, "rev-vdW-DF2": 2063.0, "PBEsol": 2082.0}, {"member": "Si₀.₅Ge₀.₅, at the two atoms of one dimer (bare Si and bare Si)", "note": "Here it's the mean Si–H stretch of SiH on two Ge and Si.", "r²SCAN+rVV10": 2152.0, "rev-vdW-DF2": 2065.0, "PBEsol": 2081.0}], "agreement": {"margin": 10.0, "all methods": {"on_each_member's_sign": {"agree": 4, "disagree": 0}, "on_each_pair's_order": {"agree": 3, "disagree": 0, "too_close_to_tell": 3}}, "rev-vdW-DF2 against r²SCAN+rVV10": {"on_each_member's_sign": {"agree": 4, "disagree": 0}, "on_each_pair's_order": {"agree": 3, "disagree": 0, "too_close_to_tell": 3}, "mean_difference": -89.2, "mean_absolute_difference_as_percent_of_the_mean_size": 4.2, "mean_absolute_difference_in_changes_between_members_as_percent_of_their_mean_size": 19.6}, "PBEsol against r²SCAN+rVV10": {"on_each_member's_sign": {"agree": 4, "disagree": 0}, "on_each_pair's_order": {"agree": 3, "disagree": 0, "too_close_to_tell": 3}, "mean_difference": -68.5, "mean_absolute_difference_as_percent_of_the_mean_size": 3.2, "mean_absolute_difference_in_changes_between_members_as_percent_of_their_mean_size": 5.3}}}, {"quantity": "the harmonic wavenumber of the highest heavy-atom stretch of CH₃ on M, after the step, in cm⁻¹", "methods_and_checks": ["Plane-wave PAW DFT on slabs in VASP 6.6.1, with each method's force constants at its own minimum, for the atoms around the named group alone. In the quantity's name, M stands for an added group's central atom, A for one of the face's own atoms other than C, N, O or a chalcogen, and Hal for a halogen. A mean is over r²SCAN+rVV10's modes of that motion, by our code's assignment, whatever their phase or intensity, so neither it nor a highest mode need be where a member's band peaks. The other methods' modes are matched to those. Anharmonicity, which these values lack, lowers a stretch of H by about 4%, or more if it's hydrogen-bonded. Against 31 measured bands of groups on semiconductors, r²SCAN+rVV10's wavenumbers (with anharmonicity for stretches of H, and otherwise harmonic) are a median 0.6% off, or 12 cm⁻¹, with 12 too high. 30 are within 6%, and the worst is 7% off. Of 23 differences of 20 cm⁻¹ or more between like bands, 23 have the right sign, and their median error is 30%. That passed our marks, which were a median of 2.5%, nine in ten within 6%, four signs in five, and differences to 50%."], "members": [{"member": "Ge, at the two atoms of one dimer (bare Ge and bare Ge)", "note": "Here it's the highest heavy-atom stretch of CH₃ on Si.", "r²SCAN+rVV10": 706.0, "rev-vdW-DF2": 682.0, "PBEsol": 693.0}, {"member": "Si, at the two atoms of one dimer (bare Si and bare Si)", "note": "Here it's the highest heavy-atom stretch of CH₃ on Si.", "r²SCAN+rVV10": 709.0, "rev-vdW-DF2": 688.0, "PBEsol": 697.0}, {"member": "Si₀.₂₅Ge₀.₇₅, at the two atoms of one dimer (bare Si and bare Si)", "note": "Here it's the highest heavy-atom stretch of CH₃ on Si.", "r²SCAN+rVV10": 708.0, "rev-vdW-DF2": 685.0, "PBEsol": 693.0}, {"member": "Si₀.₅Ge₀.₅, at the two atoms of one dimer (bare Si and bare Si)", "note": "Here it's the highest heavy-atom stretch of CH₃ on Si.", "r²SCAN+rVV10": 708.0, "rev-vdW-DF2": 685.0, "PBEsol": 694.0}], "agreement": {"margin": 10.0, "all methods": {"on_each_member's_sign": {"agree": 4, "disagree": 0}, "on_each_pair's_order": {"agree": 0, "disagree": 0, "too_close_to_tell": 6}}, "rev-vdW-DF2 against r²SCAN+rVV10": {"on_each_member's_sign": {"agree": 4, "disagree": 0}, "on_each_pair's_order": {"agree": 0, "disagree": 0, "too_close_to_tell": 6}, "mean_difference": -22.8, "mean_absolute_difference_as_percent_of_the_mean_size": 3.2, "mean_absolute_difference_in_changes_between_members_as_percent_of_their_mean_size": null}, "PBEsol against r²SCAN+rVV10": {"on_each_member's_sign": {"agree": 4, "disagree": 0}, "on_each_pair's_order": {"agree": 0, "disagree": 0, "too_close_to_tell": 6}, "mean_difference": -13.5, "mean_absolute_difference_as_percent_of_the_mean_size": 1.9, "mean_absolute_difference_in_changes_between_members_as_percent_of_their_mean_size": null}}}, {"quantity": "the harmonic wavenumber of the mean umbrella of CH₃ on M, after the step, in cm⁻¹", "methods_and_checks": ["Plane-wave PAW DFT on slabs in VASP 6.6.1, with each method's force constants at its own minimum, for the atoms around the named group alone. In the quantity's name, M stands for an added group's central atom, A for one of the face's own atoms other than C, N, O or a chalcogen, and Hal for a halogen. A mean is over r²SCAN+rVV10's modes of that motion, by our code's assignment, whatever their phase or intensity, so neither it nor a highest mode need be where a member's band peaks. The other methods' modes are matched to those. Anharmonicity, which these values lack, lowers a stretch of H by about 4%, or more if it's hydrogen-bonded. Against 31 measured bands of groups on semiconductors, r²SCAN+rVV10's wavenumbers (with anharmonicity for stretches of H, and otherwise harmonic) are a median 0.6% off, or 12 cm⁻¹, with 12 too high. 30 are within 6%, and the worst is 7% off. Of 23 differences of 20 cm⁻¹ or more between like bands, 23 have the right sign, and their median error is 30%. That passed our marks, which were a median of 2.5%, nine in ten within 6%, four signs in five, and differences to 50%."], "members": [{"member": "Ge, at the two atoms of one dimer (bare Ge and bare Ge)", "note": "Here it's the mean umbrella of CH₃ on Si.", "r²SCAN+rVV10": 1262.0, "rev-vdW-DF2": 1229.0, "PBEsol": 1203.0}, {"member": "Si, at the two atoms of one dimer (bare Si and bare Si)", "note": "Here it's the mean umbrella of CH₃ on Si.", "r²SCAN+rVV10": 1265.0, "rev-vdW-DF2": 1235.0, "PBEsol": 1208.0}, {"member": "Si₀.₂₅Ge₀.₇₅, at the two atoms of one dimer (bare Si and bare Si)", "note": "Here it's the mean umbrella of CH₃ on Si.", "r²SCAN+rVV10": 1262.0, "rev-vdW-DF2": 1231.0, "PBEsol": 1204.0}, {"member": "Si₀.₅Ge₀.₅, at the two atoms of one dimer (bare Si and bare Si)", "note": "Here it's the mean umbrella of CH₃ on Si.", "r²SCAN+rVV10": 1264.0, "rev-vdW-DF2": 1233.0, "PBEsol": 1204.0}], "agreement": {"margin": 10.0, "all methods": {"on_each_member's_sign": {"agree": 4, "disagree": 0}, "on_each_pair's_order": {"agree": 0, "disagree": 0, "too_close_to_tell": 6}}, "rev-vdW-DF2 against r²SCAN+rVV10": {"on_each_member's_sign": {"agree": 4, "disagree": 0}, "on_each_pair's_order": {"agree": 0, "disagree": 0, "too_close_to_tell": 6}, "mean_difference": -31.2, "mean_absolute_difference_as_percent_of_the_mean_size": 2.5, "mean_absolute_difference_in_changes_between_members_as_percent_of_their_mean_size": null}, "PBEsol against r²SCAN+rVV10": {"on_each_member's_sign": {"agree": 4, "disagree": 0}, "on_each_pair's_order": {"agree": 0, "disagree": 0, "too_close_to_tell": 6}, "mean_difference": -58.5, "mean_absolute_difference_as_percent_of_the_mean_size": 4.6, "mean_absolute_difference_in_changes_between_members_as_percent_of_their_mean_size": null}}}, {"quantity": "the harmonic wavenumber of the mean scissor of MH₂, after the step, in cm⁻¹", "methods_and_checks": ["Plane-wave PAW DFT on slabs in VASP 6.6.1, with each method's force constants at its own minimum, for the atoms around the named group alone. In the quantity's name, M stands for an added group's central atom, A for one of the face's own atoms other than C, N, O or a chalcogen, and Hal for a halogen. A mean is over r²SCAN+rVV10's modes of that motion, by our code's assignment, whatever their phase or intensity, so neither it nor a highest mode need be where a member's band peaks. The other methods' modes are matched to those. Anharmonicity, which these values lack, lowers a stretch of H by about 4%, or more if it's hydrogen-bonded. Against 31 measured bands of groups on semiconductors, r²SCAN+rVV10's wavenumbers (with anharmonicity for stretches of H, and otherwise harmonic) are a median 0.6% off, or 12 cm⁻¹, with 12 too high. 30 are within 6%, and the worst is 7% off. Of 23 differences of 20 cm⁻¹ or more between like bands, 23 have the right sign, and their median error is 30%. That passed our marks, which were a median of 2.5%, nine in ten within 6%, four signs in five, and differences to 50%."], "members": [{"member": "Ge, at the two atoms of one dimer (bare Ge and bare Ge)", "note": "Here it's the mean scissor of SiH₂ on C and Ge.", "r²SCAN+rVV10": 936.0, "rev-vdW-DF2": 901.0, "PBEsol": 886.0}, {"member": "Si, at the two atoms of one dimer (bare Si and bare Si)", "note": "Here it's the mean scissor of SiH₂ on C and Si.", "r²SCAN+rVV10": 934.0, "rev-vdW-DF2": 900.0, "PBEsol": 885.0}, {"member": "Si₀.₂₅Ge₀.₇₅, at the two atoms of one dimer (bare Si and bare Si)", "note": "Here it's the mean scissor of SiH₂ on C and Si.", "r²SCAN+rVV10": 933.0, "rev-vdW-DF2": 900.0, "PBEsol": 884.0}, {"member": "Si₀.₅Ge₀.₅, at the two atoms of one dimer (bare Si and bare Si)", "note": "Here it's the mean scissor of SiH₂ on C and Si.", "r²SCAN+rVV10": 934.0, "rev-vdW-DF2": 901.0, "PBEsol": 885.0}], "agreement": {"margin": 10.0, "all methods": {"on_each_member's_sign": {"agree": 4, "disagree": 0}, "on_each_pair's_order": {"agree": 0, "disagree": 0, "too_close_to_tell": 6}}, "rev-vdW-DF2 against r²SCAN+rVV10": {"on_each_member's_sign": {"agree": 4, "disagree": 0}, "on_each_pair's_order": {"agree": 0, "disagree": 0, "too_close_to_tell": 6}, "mean_difference": -33.8, "mean_absolute_difference_as_percent_of_the_mean_size": 3.6, "mean_absolute_difference_in_changes_between_members_as_percent_of_their_mean_size": null}, "PBEsol against r²SCAN+rVV10": {"on_each_member's_sign": {"agree": 4, "disagree": 0}, "on_each_pair's_order": {"agree": 0, "disagree": 0, "too_close_to_tell": 6}, "mean_difference": -49.2, "mean_absolute_difference_as_percent_of_the_mean_size": 5.3, "mean_absolute_difference_in_changes_between_members_as_percent_of_their_mean_size": null}}}]}